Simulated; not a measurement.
{"series": "Core levels of the products of the adsorption of compounds of Al on α-cristobalite SiO₂(101) with 4.9 Cl per nm²", "what_changes": "the ligands", "about": "These values are gathered from the members' own records, and the series may have further members that aren't given here. A pair of members is compared in the methods that have both. The methods disagree on it if two put it in opposite orders, each by more than any stated margin, and it's otherwise too close to tell if one is within that margin. Signs are counted likewise. A percentage is null where the mean size is within the margin. Agreement between methods doesn't show that they're right.", "quantities": [{"quantity": "Al 2p3/2 binding energy from the clean face's vacuum level, in eV", "methods_and_checks": ["Plane-wave PAW DFT in VASP 6.6.1, as the difference of total energies with and without a core hole, corrected on a surface for the hole's periodic images. Each functional takes the same structure, which r²SCAN+rVV10 in our DFT code relaxed, mostly from a learned potential's proposal. Each element's binding energies are tied to one measured line, so the functionals' agreement on their size shows little, and it's their changes between members that test them. The runs have a frozen core, and on our test molecules r²SCAN's 2p shifts of Al, Si, P and S were on average 6 to 7% larger than all-electron PySCF's, by up to 0.6 eV, and some metals' were off by as large a share or more. A small shift whose initial- and final-state parts nearly cancel can be off by a larger one. A member with unlike atoms of an element gives the sort that its note names. Unless the quantity names an element, that atom can be of another element from one member to the next, as the one that binds comes first. Outside metals each face has its own zero, its vacuum level, so a change of binding energy between faces includes that of their potentials, and spectra wouldn't show it as it stands. Members can differ in their site and coverage, and their own records have the known errors."], "members": [{"member": "AlMe2Cl", "note": "2p3/2 of Al in CH3AlCl, bonded to C and Cl, and to 2 Cl of the surface; its sort is unchecked against measurements", "r²SCAN": 80.25, "HSE06": 80.23, "PBEsol": 80.02}, {"member": "AlMe3", "note": "2p3/2 of Al in C2H6Al, bonded to 2 C, and to Cl of the surface; its sort is unchecked against measurements", "r²SCAN": 79.37, "HSE06": 79.34, "PBEsol": 79.21}], "agreement": {"margin": 0.1, "all methods": {"on_each_member's_sign": {"agree": 2, "disagree": 0}, "on_each_pair's_order": {"agree": 1, "disagree": 0}}, "HSE06 against r²SCAN": {"on_each_member's_sign": {"agree": 2, "disagree": 0}, "on_each_pair's_order": {"agree": 1, "disagree": 0}, "mean_difference": -0.025, "mean_absolute_difference_as_percent_of_the_mean_size": 0.0, "mean_absolute_difference_in_changes_between_members_as_percent_of_their_mean_size": 1.1}, "PBEsol against r²SCAN": {"on_each_member's_sign": {"agree": 2, "disagree": 0}, "on_each_pair's_order": {"agree": 1, "disagree": 0}, "mean_difference": -0.195, "mean_absolute_difference_as_percent_of_the_mean_size": 0.2, "mean_absolute_difference_in_changes_between_members_as_percent_of_their_mean_size": 8.0}}}, {"quantity": "shift of the named atom's line from the free molecule's, in eV", "methods_and_checks": ["Plane-wave PAW DFT in VASP 6.6.1, as the difference of total energies with and without a core hole, corrected on a surface for the hole's periodic images. Each functional takes the same structure, which r²SCAN+rVV10 in our DFT code relaxed, mostly from a learned potential's proposal. Each element's binding energies are tied to one measured line, so the functionals' agreement on their size shows little, and it's their changes between members that test them. The runs have a frozen core, and on our test molecules r²SCAN's 2p shifts of Al, Si, P and S were on average 6 to 7% larger than all-electron PySCF's, by up to 0.6 eV, and some metals' were off by as large a share or more. A small shift whose initial- and final-state parts nearly cancel can be off by a larger one. A member with unlike atoms of an element gives the sort that its note names. Unless the quantity names an element, that atom can be of another element from one member to the next, as the one that binds comes first. Outside metals each face has its own zero, its vacuum level, so a change of binding energy between faces includes that of their potentials, and spectra wouldn't show it as it stands. Members can differ in their site and coverage, and their own records have the known errors."], "members": [{"member": "AlMe2Cl", "note": "2p3/2 of Al in CH3AlCl, bonded to C and Cl, and to 2 Cl of the surface; counted from free AlMe2Cl's Al bonded to 2 C and Cl; its sort is unchecked against measurements", "r²SCAN": -0.2, "HSE06": -0.2, "PBEsol": -0.35}, {"member": "AlMe3", "note": "2p3/2 of Al in C2H6Al, bonded to 2 C, and to Cl of the surface; counted from free AlMe3's Al bonded to 3 C; its sort is unchecked against measurements", "r²SCAN": 0.03, "HSE06": 0.04, "PBEsol": -0.11}], "agreement": {"margin": 0.1, "all methods": {"on_each_member's_sign": {"agree": 1, "disagree": 0, "too_close_to_tell": 1}, "on_each_pair's_order": {"agree": 1, "disagree": 0}}, "HSE06 against r²SCAN": {"on_each_member's_sign": {"agree": 1, "disagree": 0, "too_close_to_tell": 1}, "on_each_pair's_order": {"agree": 1, "disagree": 0}, "mean_difference": 0.005, "mean_absolute_difference_as_percent_of_the_mean_size": 4.3, "mean_absolute_difference_in_changes_between_members_as_percent_of_their_mean_size": 4.3}, "PBEsol against r²SCAN": {"on_each_member's_sign": {"agree": 1, "disagree": 0, "too_close_to_tell": 1}, "on_each_pair's_order": {"agree": 1, "disagree": 0}, "mean_difference": -0.145, "mean_absolute_difference_as_percent_of_the_mean_size": 126.1, "mean_absolute_difference_in_changes_between_members_as_percent_of_their_mean_size": 4.3}}}, {"quantity": "C 1s binding energy from the clean face's vacuum level, in eV", "methods_and_checks": ["Plane-wave PAW DFT in VASP 6.6.1, as the difference of total energies with and without a core hole, corrected on a surface for the hole's periodic images. Each functional takes the same structure, which r²SCAN+rVV10 in our DFT code relaxed, mostly from a learned potential's proposal. Each element's binding energies are tied to one measured line, so the functionals' agreement on their size shows little, and it's their changes between members that test them. The runs have a frozen core, and on our test molecules r²SCAN's 2p shifts of Al, Si, P and S were on average 6 to 7% larger than all-electron PySCF's, by up to 0.6 eV, and some metals' were off by as large a share or more. A small shift whose initial- and final-state parts nearly cancel can be off by a larger one. A member with unlike atoms of an element gives the sort that its note names. Unless the quantity names an element, that atom can be of another element from one member to the next, as the one that binds comes first. Outside metals each face has its own zero, its vacuum level, so a change of binding energy between faces includes that of their potentials, and spectra wouldn't show it as it stands. Members can differ in their site and coverage, and their own records have the known errors."], "members": [{"member": "AlMe2Cl", "note": "1s of C in CH3, bonded to 3 H, and to Si of the surface; its sort is unchecked against measurements", "r²SCAN": 289.69, "HSE06": 289.73, "PBEsol": 289.69}, {"member": "AlMe3", "note": "1s of C in CH3, bonded to 3 H, and to Si of the surface; its sort is unchecked against measurements", "r²SCAN": 289.68, "HSE06": 289.71, "PBEsol": 289.68}], "agreement": {"margin": 0.1, "all methods": {"on_each_member's_sign": {"agree": 2, "disagree": 0}, "on_each_pair's_order": {"agree": 0, "disagree": 0, "too_close_to_tell": 1}}, "HSE06 against r²SCAN": {"on_each_member's_sign": {"agree": 2, "disagree": 0}, "on_each_pair's_order": {"agree": 0, "disagree": 0, "too_close_to_tell": 1}, "mean_difference": 0.035, "mean_absolute_difference_as_percent_of_the_mean_size": 0.0, "mean_absolute_difference_in_changes_between_members_as_percent_of_their_mean_size": null}, "PBEsol against r²SCAN": {"on_each_member's_sign": {"agree": 2, "disagree": 0}, "on_each_pair's_order": {"agree": 0, "disagree": 0, "too_close_to_tell": 1}, "mean_difference": 0.0, "mean_absolute_difference_as_percent_of_the_mean_size": 0.0, "mean_absolute_difference_in_changes_between_members_as_percent_of_their_mean_size": null}}}, {"quantity": "shift from the substrate's own line, of a surface atom that the species has changed, in eV", "methods_and_checks": ["Plane-wave PAW DFT in VASP 6.6.1, as the difference of total energies with and without a core hole, corrected on a surface for the hole's periodic images. Each functional takes the same structure, which r²SCAN+rVV10 in our DFT code relaxed, mostly from a learned potential's proposal. Each element's binding energies are tied to one measured line, so the functionals' agreement on their size shows little, and it's their changes between members that test them. The runs have a frozen core, and on our test molecules r²SCAN's 2p shifts of Al, Si, P and S were on average 6 to 7% larger than all-electron PySCF's, by up to 0.6 eV, and some metals' were off by as large a share or more. A small shift whose initial- and final-state parts nearly cancel can be off by a larger one. A member with unlike atoms of an element gives the sort that its note names. Unless the quantity names an element, that atom can be of another element from one member to the next, as the one that binds comes first. Outside metals each face has its own zero, its vacuum level, so a change of binding energy between faces includes that of their potentials, and spectra wouldn't show it as it stands. Members can differ in their site and coverage, and their own records have the known errors."], "members": [{"member": "AlMe2Cl", "note": "2p3/2 of surface Si bonded to 3 O, and to C of the species; its sort is unchecked against measurements", "r²SCAN": -0.84, "HSE06": -0.83, "PBEsol": -0.78}, {"member": "AlMe3", "note": "2p3/2 of surface Si bonded to 3 O, and to C of the species; its sort is unchecked against measurements", "r²SCAN": -0.87, "HSE06": -0.87, "PBEsol": -0.81}], "agreement": {"margin": 0.1, "all methods": {"on_each_member's_sign": {"agree": 2, "disagree": 0}, "on_each_pair's_order": {"agree": 0, "disagree": 0, "too_close_to_tell": 1}}, "HSE06 against r²SCAN": {"on_each_member's_sign": {"agree": 2, "disagree": 0}, "on_each_pair's_order": {"agree": 0, "disagree": 0, "too_close_to_tell": 1}, "mean_difference": 0.005, "mean_absolute_difference_as_percent_of_the_mean_size": 0.6, "mean_absolute_difference_in_changes_between_members_as_percent_of_their_mean_size": null}, "PBEsol against r²SCAN": {"on_each_member's_sign": {"agree": 2, "disagree": 0}, "on_each_pair's_order": {"agree": 0, "disagree": 0, "too_close_to_tell": 1}, "mean_difference": 0.06, "mean_absolute_difference_as_percent_of_the_mean_size": 7.0, "mean_absolute_difference_in_changes_between_members_as_percent_of_their_mean_size": null}}}]}